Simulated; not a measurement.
{"formula": "RuIrPdPt", "space_group": "P4mm", "property": "surface energy and work function", "of": {"face": "(0 0 1)", "terminations": ["Pt, with Ru at 1.95 Å beneath it as cut", "Pd, with Ir at 2.01 Å beneath it as cut"]}, "method": {"name": "r²SCAN on a slab", "program": "dft", "known_error": "In our r²SCAN tests, work functions were 0.2 eV too low on average and up to 0.7 (37 faces of 16 crystals), and five elements' mean surface energies within 21% of measurement; compounds' are untested."}, "notes": ["The surface stress is rough: in our test on one face of a metal, it went from 0.8 to 1.9 N/m with the mesh and the thickness.", "The cut breaks 54.0 Pd–Pt (2.83 Å) bonds per nm², for the two new faces together.", "The slab's two sides differ, so its energy and stress are their means, and any pair of numbers is in the order of the terminations.", "The slab is bare and stoichiometric. A learned potential (PET-OMat) chose its cut and starting positions, from which r²SCAN relaxed it, with its middle held. A reconstruction may have been missed, and no other thickness was tried.", "The values leave out spin–orbit coupling."], "values": {"mean_surface_energy_J_per_m2": 1.74, "work_function_eV": [5.23, 4.83], "mean_tensile_surface_stress_averaged_over_directions_N_per_m": 1.8, "outer_atoms_move_out_from_slab_middle_A": [{"Pt": -0.05}, {"Pd": -0.05}]}, "structure": {"cell": {"a": 2.722, "c": 7.804}, "sites": [["Ru", "1a", 0, 0, 0], ["Ir", "1b", 0.5, 0.5, 0.2267], ["Pd", "1a", 0, 0, 0.4844], ["Pt", "1b", 0.5, 0.5, 0.75]], "relaxed_in": "r²SCAN", "starting_structure": "a calculated one from the Alexandria database", "slab": {"atoms": 8, "thickness_A": 15.6, "surface_cell": {"a": 2.72, "b": 2.72, "gamma": 90.0}}}, "ground_state": {"method": "r²SCAN", "program": "dft", "energy_above_hull_meV_per_atom": 17, "magnetic_order": "none"}, "run_times": {"this_property": ["The learned potential PET-OMat, first guess at the structure, which DFT may not use (4 atoms): 13 s on 4 vCPUs (AMD EPYC).", "The learned potential PET-OMat, screening and relaxations of candidate slabs, 3 runs (at most 112 atoms): from 30 s (1 face) to 1.9 min (14 faces) on 16 vCPUs, summing to 3.2 min.", "r²SCAN relaxation in a fixed cell (8 atoms, 196 k-points, cell with vacuum, 4 steps): 41 s on 4 vCPUs (Intel Xeon).", "r²SCAN relaxation in a fixed cell, 4 runs (cell with vacuum): from 37 s (24 atoms, 70 k-points, 5 steps) to 4.5 min (48 atoms, 42 k-points, 5 steps) on 16 vCPUs, summing to 7.3 min.", "r²SCAN single point, 6 runs: from 53 s (4 atoms, 3,600 k-points) to 3.0 min (8 atoms, 2,080 k-points) on 4 vCPUs (Intel Xeon), summing to 11 min.", "r²SCAN single point, 4 runs (cell with vacuum): from 51 s (24 atoms, 140 k-points) to 3.2 min (48 atoms, 80 k-points) on 16 vCPUs, summing to 6.8 min.", "Together these used 5.4 vCPU-hours.", "These runs were for 5 cuts of its faces together."]}}